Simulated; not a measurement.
{"series": "Core levels of the products of the adsorption of the compounds MF3 on fluorinated monoclinic HfO₂(001), with 7.6 bridging F per nm²", "what_changes": "the central atom M", "about": "These values are gathered from the members' own records, and the series may have further members that aren't given here. A pair of members is compared in the methods that have both. The methods disagree on it if two put it in opposite orders, each by more than any stated margin, and it's otherwise too close to tell if one is within that margin. Signs are counted likewise. A percentage is null where the mean size is within the margin. Agreement between methods doesn't show that they're right.", "quantities": [{"quantity": "F 1s binding energy from the clean face's vacuum level, in eV", "methods_and_checks": ["Plane-wave PAW DFT in VASP 6.6.1, as the difference of total energies with and without a core hole, corrected on a surface for the hole's periodic images. Each functional takes the same structure, which r²SCAN+rVV10 in our DFT code relaxed, mostly from a learned potential's proposal. Each element's binding energies are tied to one measured line, so the functionals' agreement on their size shows little, and it's their changes between members that test them. The runs have a frozen core, and on our test molecules r²SCAN's 2p shifts of Al, Si, P and S were on average 6 to 7% larger than all-electron PySCF's, by up to 0.6 eV, and some metals' were off by as large a share or more. A small shift whose initial- and final-state parts nearly cancel can be off by a larger one. A member with unlike atoms of an element gives the sort that its note names. Unless the quantity names an element, that atom can be of another element from one member to the next, as the one that binds comes first. Outside metals each face has its own zero, its vacuum level, so a change of binding energy between faces includes that of their potentials, and spectra wouldn't show it as it stands. Members can differ in their site and coverage, and their own records have the known errors."], "members": [{"member": "NF3", "note": "1s of F, bonded to 2 Hf of the surface; its sort is unchecked against measurements", "r²SCAN": 692.01, "HSE06": 692.02, "PBEsol": 691.9}, {"member": "ClF3", "note": "1s of F, bonded to Hf of the surface; its sort is unchecked against measurements", "r²SCAN": 689.89, "HSE06": 689.84, "PBEsol": 689.93}], "agreement": {"margin": 0.1, "all methods": {"on_each_member's_sign": {"agree": 2, "disagree": 0}, "on_each_pair's_order": {"agree": 1, "disagree": 0}}, "HSE06 against r²SCAN": {"on_each_member's_sign": {"agree": 2, "disagree": 0}, "on_each_pair's_order": {"agree": 1, "disagree": 0}, "mean_difference": -0.02, "mean_absolute_difference_as_percent_of_the_mean_size": 0.0, "mean_absolute_difference_in_changes_between_members_as_percent_of_their_mean_size": 2.8}, "PBEsol against r²SCAN": {"on_each_member's_sign": {"agree": 2, "disagree": 0}, "on_each_pair's_order": {"agree": 1, "disagree": 0}, "mean_difference": -0.035, "mean_absolute_difference_as_percent_of_the_mean_size": 0.0, "mean_absolute_difference_in_changes_between_members_as_percent_of_their_mean_size": 7.1}}}, {"quantity": "shift of the named atom's line from the free molecule's, in eV", "methods_and_checks": ["Plane-wave PAW DFT in VASP 6.6.1, as the difference of total energies with and without a core hole, corrected on a surface for the hole's periodic images. Each functional takes the same structure, which r²SCAN+rVV10 in our DFT code relaxed, mostly from a learned potential's proposal. Each element's binding energies are tied to one measured line, so the functionals' agreement on their size shows little, and it's their changes between members that test them. The runs have a frozen core, and on our test molecules r²SCAN's 2p shifts of Al, Si, P and S were on average 6 to 7% larger than all-electron PySCF's, by up to 0.6 eV, and some metals' were off by as large a share or more. A small shift whose initial- and final-state parts nearly cancel can be off by a larger one. A member with unlike atoms of an element gives the sort that its note names. Unless the quantity names an element, that atom can be of another element from one member to the next, as the one that binds comes first. Outside metals each face has its own zero, its vacuum level, so a change of binding energy between faces includes that of their potentials, and spectra wouldn't show it as it stands. Members can differ in their site and coverage, and their own records have the known errors."], "members": [{"member": "NF3", "note": "1s of F, bonded to 2 Hf of the surface; counted from free NF3's F bonded to N; its sort is unchecked against measurements", "r²SCAN": -2.79, "HSE06": -2.83, "PBEsol": -2.88}, {"member": "ClF3", "note": "2p3/2 of Cl in ClF2, bonded to 2 F, and to O of the surface; counted from free ClF3's Cl bonded to 3 F; its own record has a doubt; its sort is unchecked against measurements. Its energy was slow to settle, probably as electrons drifted into a level that the hole pulls down, so every functional's value may include some or all of that transfer. Its values, but for PBEsol's, are from a second start, which stops sooner, with less transfer of electrons, and where a transfer is real the first may be the better.", "HSE06": -2.4, "PBEsol": -2.66}]}, {"quantity": "shift from the substrate's own line, of a surface atom that the species has changed, in eV", "methods_and_checks": ["Plane-wave PAW DFT in VASP 6.6.1, as the difference of total energies with and without a core hole, corrected on a surface for the hole's periodic images. Each functional takes the same structure, which r²SCAN+rVV10 in our DFT code relaxed, mostly from a learned potential's proposal. Each element's binding energies are tied to one measured line, so the functionals' agreement on their size shows little, and it's their changes between members that test them. The runs have a frozen core, and on our test molecules r²SCAN's 2p shifts of Al, Si, P and S were on average 6 to 7% larger than all-electron PySCF's, by up to 0.6 eV, and some metals' were off by as large a share or more. A small shift whose initial- and final-state parts nearly cancel can be off by a larger one. A member with unlike atoms of an element gives the sort that its note names. Unless the quantity names an element, that atom can be of another element from one member to the next, as the one that binds comes first. Outside metals each face has its own zero, its vacuum level, so a change of binding energy between faces includes that of their potentials, and spectra wouldn't show it as it stands. Members can differ in their site and coverage, and their own records have the known errors."], "members": [{"member": "NF3", "note": "4f7/2 of surface Hf bonded to 4 O and 2 F, and to F of the species; the mean of 1 at 0.04 and 1 at 1.00 in r²SCAN; its sort is unchecked against measurements", "r²SCAN": 0.52, "HSE06": 0.56, "PBEsol": 0.5}, {"member": "ClF3", "note": "4f7/2 of surface Hf bonded to 4 O and 2 F, and to F of the species; its sort is unchecked against measurements", "r²SCAN": 0.39, "HSE06": 0.41, "PBEsol": 0.37}], "agreement": {"margin": 0.1, "all methods": {"on_each_member's_sign": {"agree": 2, "disagree": 0}, "on_each_pair's_order": {"agree": 1, "disagree": 0}}, "HSE06 against r²SCAN": {"on_each_member's_sign": {"agree": 2, "disagree": 0}, "on_each_pair's_order": {"agree": 1, "disagree": 0}, "mean_difference": 0.03, "mean_absolute_difference_as_percent_of_the_mean_size": 6.6, "mean_absolute_difference_in_changes_between_members_as_percent_of_their_mean_size": 15.4}, "PBEsol against r²SCAN": {"on_each_member's_sign": {"agree": 2, "disagree": 0}, "on_each_pair's_order": {"agree": 1, "disagree": 0}, "mean_difference": -0.02, "mean_absolute_difference_as_percent_of_the_mean_size": 4.4, "mean_absolute_difference_in_changes_between_members_as_percent_of_their_mean_size": 0.0}}}]}